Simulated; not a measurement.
{"formula": "La2YbS4", "space_group": "I-42d", "property": "relaxed structure and formation energy", "method": {"name": "r²SCAN", "program": "dft", "known_error": "On compounds other than oxides and halides in our tests, it missed measured formation enthalpies by 0.06 eV per atom and volumes by 1.6% on average. Its competing phases and elements may have used any of our builds. Put on one zero, their energies agreed within 0.13 meV per atom in nine of ten, but about one magnetic run in fifty ended in another state."}, "notes": ["A learned potential took the relaxation's first steps, and DFT finished it. No distortion of lower symmetry was looked for, except any that an order of spins or orbitals brings, so the crystal may be unstable against one.", "The values with spin–orbit coupling rest on a further run, with no atom moved. All the others leave it out.", "The hull is built from a list of measured and predicted phases of these elements, in the same method. Most of those were relaxed by a learned potential and then loosely by DFT, which in a few left the potential's cell as it was.", "The formation energy is relative to double hcp La, fcc Yb and orthorhombic S₈.", "The relaxed crystal is itself among the listed phases, one from the Materials Project.", "r²SCAN binds trivalent Yb too weakly, by about 0.6 eV for each Yb atom beyond its usual error, and divalent YbCl₂ by 0.4, in our tests against measurement.", "Its two gaps alone don't show whether spin–orbit coupling has inverted the bands.", "With spin–orbit coupling a gap in r²SCAN is usually too narrow, unless the bands are inverted, so it needn't be nearer the real one than the gap without."], "caution": "Some of these results are doubtful; see the notes after them.", "structure": {"cell": {"a": 8.638, "c": 8.705}, "sites": [["La", "8d", 0.3709, 0.25, 0.125], ["Yb", "4a", 0, 0, 0], ["S", "16e", 0.0717, 0.1819, 0.3009]], "relaxed_in": "r²SCAN", "before_relaxation": {"source": "a calculated one from the Alexandria database", "space_group": "I-42d", "cell": {"a": 8.647, "c": 8.691}, "sites": [["La", "8d", 0.3704, 0.25, 0.125], ["Yb", "4a", 0, 0, 0], ["S", "16e", 0.0725, 0.1801, 0.3011]]}}, "values": {"formation_energy_eV_per_atom": -2.486, "energy_above_hull_meV_per_atom": 15, "cohesive_energy_eV_per_atom": 5.59, "band_gap_eV": 0.41, "gap_is_direct": false, "least_direct_gap_eV": 0.42, "density_g_per_cm3": 5.92, "volume_Å3_per_atom": 23.19, "magnetic_order": "none", "formation_energy_with_spin_orbit_eV_per_atom": -2.479, "band_gap_with_spin_orbit_eV": 0.12, "least_direct_gap_with_spin_orbit_eV": 0.12, "dimensions_of_bonding": 3, "is_polar": false, "nearest_neighbours_Å": {"Yb–S": 2.85, "La–S": 2.89}, "neighbours": {"La": "8 S at 2.89 to 3.16 Å", "Yb": "8 S (4 at 2.85 and 4 at 3.12 Å)", "S": "2 Yb at 2.85 and 3.12 Å and 4 La at 2.89 to 3.16 Å"}, "lowest_mixture_of_other_formulas": [{"formula": "La2S3", "space_group": "Pnma", "share_of_atoms": 0.714, "formation_energy_eV_per_atom": -2.517, "structure_is_from": "the Materials Project"}, {"formula": "YbS", "space_group": "Fm-3m", "share_of_atoms": 0.286, "formation_energy_eV_per_atom": -2.462, "structure_is_from": "the Materials Project"}], "energy_above_that_mixture_meV_per_atom": 15}, "notes_on_the_results": {"notes": ["With a gap as narrow as this crystal's, r²SCAN can put the wrong valley lowest, as it does in Ge.", "Through its 8 S, La shares faces with 4 La and 4 Yb, edges with 4 La, and corners with 4 La and 4 Yb. Through its 8 S, Yb shares faces with 8 La, edges with 4 Yb, and corners with 8 La.", "Learned potentials relaxed some other structures of this formula and put them higher, and DFT didn't calculate them. The nearest is in space group Pnma, and is estimated to lie about 70 meV per atom higher.", "No moments survive from a start with parallel spins.", "The band gap is indirect, from the zone-boundary point k = (0, 0, 1) to Γ. The least direct gap lies at Γ. r²SCAN puts ytterbium's filled 4f states too high, so the real gap may be much wider than r²SCAN's. Here k is in the reciprocal axes of the conventional cell."]}, "run_times": {"relaxation_and_ground_state": ["The learned potential PET-MAD, first guess at the structure, which DFT may not use (14 atoms): 15 s on 4 vCPUs (AMD EPYC).", "r²SCAN single point, 4 runs (14 atoms): from 8 s (32 k-points) to 28 s (3×3×3 k-mesh, spin-polarised) on 4 vCPUs, summing to 65 s.", "r²SCAN relaxation (14 atoms, 4×4×4 k-mesh, 5 steps): 50 s on 4 vCPUs (Intel Xeon).", "r²SCAN single point with band energies (14 atoms, 72 k-points, bands at 60 k-points): 21 s on 16 vCPUs (Intel Xeon).", "r²SCAN single point with band energies (14 atoms, 72 k-points, bands at 27 k-points): 15 s on 4 vCPUs (AMD EPYC).", "r²SCAN+SOC single point with band energies, 2 runs (14 atoms, 32 k-points): 16 s (bands at 9 k-points) and 29 s (with a search for the band edges over many further k-points) on 16 vCPUs.", "Together these used 27 vCPU-minutes."]}}